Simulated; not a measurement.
{"formula": "BaAu6Al2Sn2", "space_group": "P-1", "property": "Bader charges", "method": {"name": "r²SCAN, with Bader's analysis of the density", "program": "our DFT code", "known_error": "In our tests on over 100 crystals, our DFT code's and VASP's mean charges of an element differed by 0.01 e in the median, and by about 0.3 e at most, in perchlorates, where our DFT code's match a calculation with all the electrons."}, "notes": ["Sites are numbered by element in the order of the structure's list, and are given only where an element's atoms differ by 0.05 e or more.", "A Bader charge is not an oxidation state: in a salt it's usually smaller, and in an alloy it also counts how the atoms share the space.", "Our own script averages the atoms' charges, and gives any maximum of the density on a bond between two like atoms of a non-metal or metalloid to those atoms.", "Electrons between the atoms, as in an electride, count as an atom's unless the density has a maximum there.", "The values leave out spin–orbit coupling."], "structure": {"cell": {"a": 6.372, "b": 6.617, "c": 6.978, "alpha": 95.24, "beta": 116.21, "gamma": 95.21}, "sites": [["Ba", "1a", 0, 0, 0], ["Au", "2i", 0.0355, 0.483, 0.8167], ["Au", "2i", 0.2333, 0.0978, 0.641], ["Au", "2i", 0.4543, 0.787, 0.9185], ["Al", "2i", 0.1053, 0.7046, 0.5541], ["Sn", "2i", 0.4341, 0.5579, 0.2644]], "relaxed_in": "r²SCAN", "starting_structure": "a calculated one from the Alexandria database"}, "values": {"mean_charges_e": {"Ba": 1.44, "Au": -1.05, "Al": 1.93, "Sn": 0.5}, "charges_of_unlike_sites_e": {"Au1": -1.3, "Au2": -0.98, "Au3": -0.87}, "mean_basin_volumes_Å3": {"Ba": 27.8, "Au": 27.9, "Al": 7.5, "Sn": 24.8}}, "ground_state": {"method": "r²SCAN", "program": "our DFT code", "energy_above_hull_meV_per_atom": 87, "magnetic_order": "none"}, "run_times": {"this_property": ["Our DFT code, r²SCAN single point with Bader charges (11 atoms, 392 k-points): 42 s on 16 vCPUs (Intel Xeon)."]}}